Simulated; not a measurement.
{"formula": "YFeO3", "space_group": "P6_3cm", "property": "altermagnetism and spin splitting", "method": {"name": "r²SCAN+U (U = 2.5 eV on Fe)", "program": "dft", "known_error": "Its classing of a given order agreed with a second analysis for all 137 antiferromagnets in our tests, so it is as sure as the calculated order and structure."}, "notes": ["These values belong to the calculated collinear order, which may well not be the real one, and another order would have others.", "The remaining notes are on the crystal's structure and ground state.", "In our tests on oxides, the gap in r²SCAN with a U missed measured ones by 0.5 eV on average, and was about as often too wide as too narrow.", "r²SCAN+U can choose the wrong magnetic order, or give one to a crystal that really has none."], "caution": "Some of these results are doubtful; see the notes after them.", "structure": {"cell": {"a": 6.075, "c": 11.754}, "sites": [["Y", "2a", 0, 0, 0], ["Y", "4b", "1/3", "2/3", 0.0425], ["Fe", "6c", 0.3341, 0, 0.2753], ["O", "2a", 0, 0, 0.2974], ["O", "4b", "1/3", "2/3", 0.2571], ["O", "6c", 0.3065, 0, 0.1114], ["O", "6c", 0.3597, 0, 0.4381]], "relaxed_in": "r²SCAN+U (U = 2.5 eV on Fe)", "starting_structure": "a calculated one from the Materials Project"}, "values": {"is_altermagnet": false, "largest_spin_moment_within_a_sphere_μB": 3.86, "best_other_order_less_best_altermagnet_meV_per_magnetic_atom": null}, "ground_state": {"method": "r²SCAN+U", "program": "dft", "energy_above_hull_meV_per_atom": 25, "magnetic_order": "antiferromagnetic", "kind_of_order_is_decided_in_this_method": false}, "notes_on_the_results": {"notes": ["In the calculated order, spins are opposed in 2/3 of the Fe–Fe pairs at 3.51 Å. The real crystal's pattern can be another.", "It isn't an altermagnet, since a translation takes one spin's atoms to the other's, which makes the two spins' bands the same at every k-point. Of the orders that were searched, the best altermagnet lies within 0.5 meV per Fe of it, which is too close to rank. That compares the best order of each sort on the structure and k-points of the search's rougher runs, and so leaves out what each gains by relaxing. The two oppose about the same shares of the near pairs of spins, so a list of orders by those shares may show them as one.", "The remaining notes are on the crystal's structure and ground state.", "The crystal lies 25 meV per atom above another structure of this formula, a measured one (COD 2101386) in space group Pnma.", "The magnetic order is undecided, since the lowest states are too close to rank with confidence.", "In rougher runs, whose k-points may differ, another magnetic order lies only 0.2 meV per Fe above the one that is given, and has a gap in r²SCAN+U that is about 0.4 eV narrower.", "A non-collinear magnetic order, of which none was calculated, is likely to be lower.", "In its magnetic order, a distortion shifts atoms by up to 0.03 Å, which is averaged out in the structure that is given."]}}